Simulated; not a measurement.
{"formula": "Sn(IO3)4", "space_group": "P-1", "property": "relaxed structure and formation energy", "method": {"name": "r²SCAN+rVV10", "program": "our DFT code", "known_error": "On layered crystals in our tests, it missed measured formation enthalpies by 0.08 eV per atom and volumes by 1.9% on average. Its competing phases and elements may have used any of our builds. Put on one zero, their energies agreed within 0.13 meV per atom in nine of ten, but about one magnetic run in fifty ended in another state."}, "notes": ["A learned potential took the relaxation's first steps, and DFT finished it. No distortion of lower symmetry was looked for, except any that an order of spins or orbitals brings, so the crystal may be unstable against one.", "The values with spin–orbit coupling rest on a further run, with no atom moved. All the others leave it out. In our tests on six compounds, our DFT code and VASP differed by 0.01 eV per atom on average in the coupling's effect on the formation energy.", "The hull is built from a list of measured and predicted phases of these elements, in the same method. Most of those were relaxed by a learned potential and then loosely by DFT, which in a few left the potential's cell as it was.", "A label such as I1 counts that element's sites, in the structure's order.", "The formation energy is relative to grey Sn, solid I₂ and O₂ molecules.", "Our list of phases has no other structure of this formula, so none was compared.", "The gap in r²SCAN+rVV10 is typically 20 to 30% too narrow, by our tests."], "structure": {"cell": {"a": 5.054, "b": 6.196, "c": 8.338, "alpha": 88.43, "beta": 88.81, "gamma": 89.26}, "sites": [["Sn", "1a", 0, 0, 0], ["I", "2i", 0.0142, 0.2946, 0.6544], ["I", "2i", 0.4969, 0.2293, 0.2598], ["O", "2i", 0.1435, 0.2515, 0.8605], ["O", "2i", 0.1585, 0.563, 0.6209], ["O", "2i", 0.2143, 0.0563, 0.2], ["O", "2i", 0.2672, 0.1377, 0.5533], ["O", "2i", 0.3057, 0.7996, 0.9261], ["O", "2i", 0.3479, 0.4818, 0.2094]], "relaxed_in": "r²SCAN+rVV10", "before_relaxation": {"source": "a measured one from the Crystallography Open Database", "space_group": "P-1", "cell": {"a": 5.058, "b": 6.281, "c": 8.386, "alpha": 87.68, "beta": 88.65, "gamma": 89.03}, "sites": [["Sn", "1a", 0, 0, 0], ["I", "2i", 0.0213, 0.2952, 0.6539], ["I", "2i", 0.4945, 0.228, 0.2537], ["O", "2i", 0.148, 0.242, 0.857], ["O", "2i", 0.171, 0.552, 0.628], ["O", "2i", 0.228, 0.05, 0.193], ["O", "2i", 0.263, 0.135, 0.552], ["O", "2i", 0.293, 0.794, 0.924], ["O", "2i", 0.338, 0.475, 0.202]]}}, "values": {"formation_energy_eV_per_atom": -0.579, "energy_above_hull_meV_per_atom": 4, "cohesive_energy_eV_per_atom": 3.14, "band_gap_eV": 3.33, "gap_is_direct": false, "least_direct_gap_eV": 3.52, "density_g_per_cm3": 5.21, "volume_Å3_per_atom": 15.35, "magnetic_order": "none", "formation_energy_with_spin_orbit_eV_per_atom": -0.562, "band_gap_with_spin_orbit_eV": 3.29, "least_direct_gap_with_spin_orbit_eV": 3.47, "dimensions_of_bonding": 2, "is_polar": false, "nearest_neighbours_Å": {"I–O": 1.77, "Sn–O": 2.05}, "neighbours": {"Sn": "6 O (4 at 2.05 and 2 at 2.06 Å) [SnO₆ octahedron, angles 83 to 97°]", "I1": "3 O (1 at 1.81, 1 at 1.84 and 1 at 1.86 Å) [IO₃ trigonal pyramid]", "I2": "4 O (3 at 1.77 to 1.88 and 1 at 2.42 Å) [IO₃ trigonal pyramid]", "O1, O3 and O5": "1 I at 1.84 to 1.88 Å and 1 Sn at 2.05 to 2.06 Å (I–O–Sn 119 to 139°)", "O2": "2 I at 1.84 and 2.42 Å (136° apart)", "O4 and O6": "1 I at 1.77 to 1.81 Å"}, "lowest_mixture_of_other_formulas": [{"formula": "I2O5", "space_group": "P2_1/c", "share_of_atoms": 0.824, "formation_energy_eV_per_atom": -0.289, "structure_is_from": "the Materials Project"}, {"formula": "SnO2", "space_group": "P4_2/mnm", "share_of_atoms": 0.176, "formation_energy_eV_per_atom": -1.953, "structure_is_from": "the Materials Project"}], "energy_above_that_mixture_meV_per_atom": 4}, "measured": ["Measured at an unlisted temperature: a = 5.058 Å, b = 6.281 Å, c = 8.386 Å, α = 87.68°, β = 88.65° and γ = 89.03° (Luo et al., Chemistry of Materials, 2020; COD 4003497). The relaxed volume is 1.9% smaller. In the measured cell, the relaxed fractional coordinates put every atom within 0.11 Å of its measured place.", "Measured: band gap 3.96 eV.", "Measured: volume 15.65 Å³/atom (296 K, diffraction)."], "notes_on_the_results": {"notes": ["Through its 6 O, Sn shares corners with 6 I. Through its 3 O, I1 shares corners with 1 Sn and 1 I (I–O–I 136°). Through its 4 O, I2 shares corners with 2 Sn and 1 I (I–O–I 136°).", "The strongest bonds, judged by their lengths, form layers, and the shortest contact between those is I–O at 2.60 Å.", "The relaxed crystal is itself among the listed phases, and the Materials Project or the COD lists a sample in its space group.", "No moments survive from a start with parallel spins.", "The band gap is indirect, from the zone-boundary point k = (0, 0.5, 0.5) to a point near k = (0.3, 0.48, −0.03). The least direct gap lies at a point near k = (0.34, 0.46, −0.08). Here k is in the reciprocal axes of the conventional cell."]}, "run_times": {"relaxation_and_ground_state": ["Our DFT code, r²SCAN+rVV10 single point (17 atoms, 36 k-points, spin-polarised): 8 s on 16 vCPUs (AMD EPYC).", "Our DFT code, r²SCAN+rVV10 single point (17 atoms, 24 k-points): 10 s on 4 vCPUs (AMD EPYC).", "Our DFT code, r²SCAN+rVV10 relaxation, 2 runs (17 atoms): 20 s (36 k-points, 14 steps) and 20 s (144 k-points, 2 steps) on 16 vCPUs (AMD EPYC).", "Our DFT code, r²SCAN+rVV10 single point with band energies, 3 runs (17 atoms, 36 k-points): from 10 s (bands at 66 k-points) to 15 s (bands at 131 k-points) on 16 vCPUs (AMD EPYC), summing to 35 s.", "Our DFT code, r²SCAN+rVV10+SOC single point with band energies (17 atoms, 24 k-points, bands at 16 k-points): 10 s on 16 vCPUs (AMD EPYC).", "Together these used 25 vCPU-minutes."]}}